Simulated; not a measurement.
{"formula": "Mg3MnNi2", "space_group": "Fd-3m", "property": "surface energy and work function", "of": {"face": "(1 1 1)", "termination": "half a plane of Mn, with 3 Mg at 0.49 Å beneath it as cut"}, "method": {"name": "r²SCAN on a slab", "program": "dft", "known_error": "In our r²SCAN tests on four faces of Fe and Ni, work functions were 0.25 to 1.0 eV too low, and Fe's mean surface energy matched measurement; other magnets' are untested."}, "notes": ["The slab was started in the crystal's magnetic order, and no other was tried at the face.", "The surface stress is rough: in our test on one face of a metal, it went from 0.8 to 1.9 N/m with the mesh and the thickness.", "The moments are sizes, for each element's outermost atoms, however deep those lie. Each is within a sphere whose radius is about 0.4 of its atom's shortest bond, so a change in that bond at the face changes the value by that alone.", "The cut leaves half of one plane on each side, and a face that ends in a whole plane can have very different values.", "The cut breaks 31.7 Mg–Mg (2.98 to 3.23 Å), 10.6 Mg–Ni (2.78 Å), 5.3 Mg–Mn (2.85 Å) and 5.3 Mn–Ni (2.46 Å) bonds per nm², for the two new faces together.", "The slab is bare and stoichiometric. A learned potential (PET-OMat) chose its cut and starting positions, from which r²SCAN relaxed it. A reconstruction may have been missed, and no other thickness was tried.", "The remaining notes are on the crystal's structure and ground state.", "r²SCAN can give a metal moments that are too large, or that the real one lacks, and can choose the wrong order."], "caution": "The crystal's structure or ground state is in some doubt; see the notes after the results.", "structure": {"origin_choice": 2, "cell": {"a": 11.458}, "sites": [["Mg", "48f", 0.4255, 0.125, 0.125], ["Mn", "16c", 0, 0, 0], ["Ni", "32e", 0.2048, 0.2048, 0.2048]], "relaxed_in": "r²SCAN", "starting_structure": "a calculated one from the Materials Project", "slab": {"atoms": 96, "thickness_A": 13.2, "surface_cell": {"a": 8.1, "b": 14.03, "gamma": 90.0}}}, "values": {"surface_energy_J_per_m2": 1.18, "work_function_eV": 3.35, "tensile_surface_stress_averaged_over_directions_N_per_m": 0.8, "outer_atoms_move_out_from_slab_middle_A": {"Mn": 0.01}, "moment_within_spheres_of_topmost_atoms_μB": {"Mn": 4.01, "Ni": 0.43}, "their_moment_within_spheres_in_the_crystal_μB": {"Mn": 3.39, "Ni": 0.4}}, "ground_state": {"method": "r²SCAN", "program": "dft", "energy_above_hull_meV_per_atom": 0, "magnetic_order": "ferromagnetic", "kind_of_order_is_decided_in_this_method": false}, "notes_on_the_results": {"notes": ["Another cut of this face gives 1.18 J/m², as the mean of its two sides.", "The remaining notes are on the crystal's structure and ground state.", "The magnetic order is undecided, since the lowest states are too close to rank with confidence."]}, "run_times": {"this_property": ["The learned potential PET-OMat, first guess at the structure, which DFT may not use (24 atoms): 9 s on 4 vCPUs (AMD EPYC).", "The learned potential PET-OMat, screening and relaxations of candidate slabs, 3 runs (at most 96 atoms): from 49 s (1 face) to 2.1 min (6 faces) on 16 vCPUs, summing to 4.7 min.", "r²SCAN relaxation in a fixed cell, 5 runs (spin-polarised, cell with vacuum): from 53 s (48 atoms, 25 k-points, 4 steps) to 9.8 min (72 atoms, 20 k-points, 5 steps) on 16 vCPUs, summing to 17 min.", "r²SCAN relaxation in a fixed cell (96 atoms, 15 k-points, spin-polarised, cell with vacuum, 4 steps): 11 s on one H100 GPU.", "r²SCAN single point, 3 runs (spin-polarised): from 3.4 min (48 atoms, 49 k-points, cell with vacuum) to 12 min (24 atoms, 560 k-points) on 4 vCPUs, summing to 27 min.", "r²SCAN single point, 8 runs (spin-polarised): from 80 s (48 atoms, 49 k-points, cell with vacuum) to 11 min (72 atoms, 35 k-points, cell with vacuum) on 16 vCPUs, summing to 34 min.", "Together these used 16 vCPU-hours and 11 s of an H100.", "These runs were for 6 cuts of its faces together."]}}